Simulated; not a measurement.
{"formula": "AgCuHgSiS4", "space_group": "I-4", "property": "point defect", "of": {"defect": "Ag vacancy"}, "method": {"name": "HSE06 supercell at one k-point, with the atoms held where r²SCAN left them after a search in PBEsol, and corrected for its size", "program": "VASP 6.6.1, with our DFT code for the band gap and the permittivities, and pydefect 0.10.1 for the correction", "known_error": "This sort of defect wasn't checked systematically, but donors' levels deeper than 0.1 eV were 0.3 eV from measured ones on average, and anion vacancies' 0.5 eV."}, "notes": ["Charges from +1 to −1 were calculated, in a supercell of 48 atoms whose images lie 10.3 Å apart. There, at one mean-value k-point, away from Γ, VASP relaxed eight defect structures with PBEsol, and then, with r²SCAN, the best at each charge that the defect held. A relaxation stops, often at its first step in the second functional, once it is predicted to gain under 4 meV more in the first or 8 meV in the second, and that gain is counted. One that runs out of steps may have up to 50 meV left. The size correction (after Kumagai and Oba) uses a static permittivity of 10.4 to 15.5 by axis.", "A shallow level's depth isn't the hybrid's own, since the model takes its mass and permittivity from the study in r²SCAN.", "The remaining notes are on the crystal's structure and ground state.", "r²SCAN puts Cu's and Ag's filled d levels too high, so such a compound's gap is typically 0.6 to 1.1 eV too narrow, and can close."], "caution": "Some of these results are doubtful; see the notes after them.", "structure": {"cell": {"a": 5.574, "c": 10.657}, "sites": [["Ag", "2a", 0, 0, 0], ["Cu", "2b", 0, 0, 0.5], ["Hg", "2c", 0, 0.5, 0.25], ["Si", "2d", 0, 0.5, 0.75], ["S", "8g", 0.197, 0.2662, 0.6277]], "relaxed_in": "r²SCAN", "starting_structure": "a calculated one from the Open Quantum Materials Database"}, "values": {"host_band_gap_eV": 1.46, "stable_charges": [0, -1], "transition_levels": [{"charges": "0/-1", "above_valence_band_eV": 0.06, "below_conduction_band_eV": 1.4, "kind": "shallow acceptor"}]}, "ground_state": {"method": "r²SCAN", "program": "our DFT code", "energy_above_hull_meV_per_atom": 7, "magnetic_order": "none"}, "notes_on_the_results": {"notes": ["VASP then ran HSE06 on two of the defect's structures and on the perfect cell, with the atoms held. Those are the states that were stable in r²SCAN or might become so, and the hybrid hasn't tested any other charge. The valence-band top is the perfect cell's highest level, moved by r²SCAN's step from its k-point to the true top, and the gap of 1.5 eV is HSE06's by our DFT code. These values leave out spin–orbit coupling, which narrows the ground state's gap by 0.03 eV.", "As the Fermi level rises through the gap, the defect's charge goes from 0 to −1. (0/−1) is shallow: no deeper state of its hole was found, and a hydrogen-like model with a calculated band mass of 0.84 free-electron masses binds it by roughly 0.062 eV. No positive state was found to be stable in the gap.", "Counting from the valence-band top, the study from r²SCAN's energies, in the same gap, has (0/−1) shallow, about 0.062 eV from the valence-band top by a hydrogen-like model.", "At a charge of −1, its 4 nearest S (at first 2.53 Å away) move about 0.15 Å inwards.", "In HSE06 some of the charge is in a band at a charge of 0, so that state is left out.", "These further numbers aren't settled. A state at a charge of 0 isn't counted, since some of the charge is in a band. If it is counted, then by HSE06's own states, at 0 and −1, (0/−1) lies 0.20 eV above the valence-band top. The energy of so spread a hole depends on the cell. At its one k-point, the perfect crystal's highest filled level lies 0.06 eV below the valence-band top, and the hole gains up to 0.13 eV by exchange with itself."]}, "run_times": {"this_property": ["Our DFT code, r²SCAN single point (8 atoms, 4×4×4 k-mesh): 6 s on 4 vCPUs (AMD EPYC).", "Our DFT code, HSE06 single point with band energies (8 atoms, 5×5×5 k-mesh, bands at 2 k-points): 60 s on 16 vCPUs (AMD EPYC).", "Our DFT code, r²SCAN single point with band energies (8 atoms, 128 k-points, bands at 4 k-points): 11 s on 4 vCPUs (AMD EPYC).", "Our DFT code, r²SCAN DFPT Γ-point phonons, permittivity and Born charges with their ground state (8 atoms, 245 k-points, 980-point k-mesh for the density and further k-points of its own for the field's response): 62 s on 16 vCPUs (AMD EPYC).", "pydefect, finite-size charge corrections, 8 runs: 2 to 3 s each on 4 vCPUs, summing to 17 s.", "Its runs, timed or not, include those on the perfect crystal, and the semilocal search for the defect's structures."]}}